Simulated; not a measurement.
{"property": "migration barrier, by several methods", "host": "Y2O3", "host_structure": "bixbyite", "defect": "interstitial Ti", "charge": 2, "unpaired_electrons": 2, "definition": "The highest point of the lowest path that was found on which the guest can travel without end in at least one direction, counted from the defect's lowest form (a form is a relaxed local minimum), at a fixed charge and spin. As for diffusion in equilibrium, the path needn't pass through that form, though a guest that starts there has to get out of it first. The guest may take a host atom's site while that atom stays beside it (within 3.3 Å for the lowest form, unless the path has a lower one, and about 4.7 Å on the way, or 0.3 Å more in the larger cell). It leaves out the energy to form the defect, and any trapping at others. That path is r²SCAN's, for travel in all three dimensions. A rough first look in r²SCAN tried the charges +4, +3 and +2. This one was taken as the lowest of those over part of the gap. It needn't be the stable one at a given Fermi level.", "in_every_method": "The structures are r²SCAN's, in fixed supercells on the host's r²SCAN lattice, and the other methods' values are at those. A method shares the doubts of those that it builds on. There is no zero-point, thermal or spin–orbit term, and the two functionals have no added dispersion term. The number of unpaired electrons is held. A charged cell has a uniform background, and no correction, which would nearly cancel in a barrier.", "check_against_measurements": "The only measured barriers of interstitials in oxides were of H, Li and He in TiO₂, SnO₂ and In₂O₃. The methods agreed far better with each other than with those. The search can miss a lower form or path, which no later method would mend, and a measured barrier can include trapping or be along a harder direction.", "methods": [{"method": "r²SCAN", "program": "dft", "how": "Plane-wave PAW DFT, on the host's r²SCAN lattice, with the supercell fixed and all atoms free. Forms were relaxed from many starts and joined by climbing-image elastic bands, in r²SCAN at 420 eV, in 80 sites with one mean-value k-point. The search then went on from its low forms and hops in 320 sites with the Γ point. In all it took 152 relaxations and 86 bands in r²SCAN. r²SCAN's barrier is from single points on the deciding structures, at 520 eV with one mean-value k-point. Those runs were made earlier, and aren't among the times below.", "known_error": "It missed 5 measured barriers in oxides by 0.42 eV on average (at worst 1.16 too low).", "barrier_eV": 2.01}, {"method": "HSE06", "program": "dft", "how": "r²SCAN's value, plus the change from r²SCAN to HSE06 in self-consistent single points, in 80 sites at 520 eV with one mean-value k-point.", "known_error": "It missed 5 measured barriers in oxides by 0.44 eV on average (at worst 1.17 too low).", "barrier_eV": 2.07}, {"method": "RPA+ on r²SCAN's orbitals", "program": "dft", "how": "r²SCAN's value, plus the change from r²SCAN to exact exchange with random-phase correlation and a local short-range correction, evaluated once on r²SCAN's orbitals. That is for the whole cell of 80 sites at 500 eV, without the cores' correlation, at the one k-point (½, ½, 0).", "known_error": "It missed 5 measured barriers in oxides by 0.47 eV on average (at worst 1.16 too low). Another k-point moved its change by up to 0.24 eV in a test with a small gap, and by 0.03 or less in four others.", "barrier_eV": 2.04, "each_run_with_its_scf": ["26.5 minutes on 32 vCPUs, with 25 GiB", "26.5 minutes on 32 vCPUs, with 24 GiB"]}, {"method": "RPA+ on HSE06's orbitals", "program": "dft", "how": "HSE06's value, plus the change from HSE06 to exact exchange with random-phase correlation and a local short-range correction, evaluated once on HSE06's orbitals. That is for the whole cell of 80 sites at 500 eV, without the cores' correlation, at the one k-point (½, ½, 0).", "known_error": "It missed 5 measured barriers in oxides by 0.47 eV on average (at worst 1.16 too low). Other k-points moved its change by up to 0.05 eV in five hops in Si and Ge.", "barrier_eV": 2.07, "each_run_with_its_scf": ["31.7 minutes on 32 vCPUs, with 29 GiB", "34.2 minutes on 32 vCPUs, with 29 GiB"]}, {"method": "CCSD(T) embedded in RPA+", "program": "dft", "how": "The value in RPA+ on HSE06's orbitals, plus the change when coupled cluster with singles, doubles and perturbative triples replaces it for a region around the defect, in the same cell and at the same k-point. It keeps about 8 to 11 virtual natural orbitals for each occupied one, with an MP2 correction for more. The rest of the crystal stays in RPA+.", "known_error": "It missed 5 measured barriers in oxides by 0.46 eV on average (at worst 1.13 too low). A larger region or more virtual orbitals moved it by up to 0.03 eV in five simple closed-shell hops.", "why_null": "It wasn't run, since a region of whole shells, with all the nearest neighbours of the atoms that change, would have over about 33 occupied orbitals, the limit that was set for these machines' memory.", "barrier_eV": null}], "structures": {"about": "r²SCAN's places in the smaller cell, in Å, of the atoms near the change, at the minimum and then at the saddle, where like atoms are paired by nearness. The saddle needn't lie beside the minimum, so the arrows needn't show a single hop, and an atom's periodic image may be nearer to the guest than the place that is shown.", "unit_cell_ang": [[10.609, 0.0, 0.0], [0.0, 10.609, 0.0], [0.0, 0.0, 10.609]], "supercell_ang": [[0.0, 10.609, 0.0], [10.609, 0.0, 0.0], [0.0, 0.0, -10.609]], "atoms": ["Ti 0.00 0.00 0.00 → -0.79 1.91 1.91", "O -1.16 3.74 1.29 → -1.17 3.63 1.21", "O -1.29 1.15 3.74 → -1.39 1.17 3.57", "O 1.02 1.46 1.25 → 1.02 1.67 1.25", "O -1.25 -1.02 1.46 → -1.24 -1.21 1.67", "O -1.02 -1.46 -1.25 → -1.16 -1.58 -1.24", "O -1.46 1.25 -1.02 → -1.63 1.30 -1.25", "O 1.25 1.02 -1.46 → 1.28 1.17 -1.66", "O 1.46 -1.25 1.02 → 1.62 -1.27 1.21", "Y 0.32 -0.02 2.83 → 0.45 -0.31 2.79", "Y -2.66 2.65 2.66 → -3.12 2.91 2.95", "Y 0.02 2.83 -0.32 → 0.03 2.71 -0.66", "Y -0.02 -2.83 0.32 → 0.00 -2.68 0.34", "Y -2.83 -0.32 -0.02 → -2.61 -0.29 0.04", "Y 2.84 0.32 0.02 → 2.64 0.34 -0.03", "Y -0.32 0.02 -2.84 → -0.36 -0.02 -2.69", "O -3.74 1.29 1.15 → -3.63 1.39 1.30", "O -1.62 4.04 4.14 → -1.63 4.05 4.15", "Y -0.02 2.68 4.97 → 0.00 2.65 4.96"]}, "run_times": ["r²SCAN single point, in the DFT code, 2 runs (81 atoms): 21 to 28 s each on 16 vCPUs (AMD EPYC).", "HSE06 single point, in the DFT code, 2 runs (81 atoms): 128 to 210 s each on 16 vCPUs (AMD EPYC).", "RPA+ single point on r²SCAN's orbitals, in the DFT code, 2 runs (81 atoms): 1,592 to 1,594 s each on 32 vCPUs (AMD EPYC).", "RPA+ single point on HSE06's orbitals, in the DFT code, 2 runs (81 atoms): 1,904 to 2,054 s each on 32 vCPUs (AMD EPYC)."]}